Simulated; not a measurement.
{"formula": "AgNiSbS3", "space_group": "P2_12_12_1", "property": "point defect", "of": {"defect": "interstitial Sb"}, "method": {"name": "HSE06 supercell at one k-point, with the atoms held where r²SCAN left them after a search in PBEsol, and corrected for its size", "program": "VASP 6.6.1, with our DFT code for the band gap and the permittivities, and pydefect 0.10.1 for the correction"}, "notes": ["Charges from +3 to +1 were calculated, in a supercell of 96 atoms whose images lie 12.8 Å apart. There, at one mean-value k-point, away from Γ, VASP relaxed twelve defect structures with PBEsol, and then, with r²SCAN, the best at each charge that the defect held. A relaxation stops, often at its first step in the second functional, once it is predicted to gain under 4 meV more in the first or 8 meV in the second, and that gain is counted. One that runs out of steps may have up to 50 meV left. The size correction (after Kumagai and Oba) uses a static permittivity of 15 to 21 by axis.", "Only its likeliest places were calculated, so a lower one may have been missed. Only the nearest neighbours are listed, so longer bonds may be left out.", "The remaining notes are on the crystal's structure and ground state.", "r²SCAN puts Cu's and Ag's filled d levels too high, so such a compound's gap is typically 0.6 to 1.1 eV too narrow, and can close."], "caution": "Some of these results are doubtful; see the notes after them.", "structure": {"cell": {"a": 5.075, "b": 7.727, "c": 13.024}, "sites": [["Ag", "4a", 0.0277, 0.1283, 0.4399], ["Ni", "4a", 0.018, 0.6125, 0.7445], ["Sb", "4a", -0.0054, 0.1524, 0.1333], ["S", "4a", 0.1638, 0.1246, 0.911], ["S", "4a", 0.1952, 0.3563, 0.7097], ["S", "4a", 0.2126, 0.6047, 0.8942]], "relaxed_in": "r²SCAN", "starting_structure": "a calculated one from the Open Quantum Materials Database"}, "values": {"host_band_gap_eV": 1.72, "stable_charges": null, "transition_levels": [{"charges": "+3/+1", "above_valence_band_eV": 0.18, "below_conduction_band_eV": 1.55}, {"charges": "+1/0", "above_valence_band_eV": null, "below_conduction_band_eV": null}]}, "ground_state": {"method": "r²SCAN", "program": "our DFT code", "energy_above_hull_meV_per_atom": 33, "magnetic_order": "none"}, "notes_on_the_results": {"notes": ["VASP then ran HSE06 on three of the defect's structures and on the perfect cell, with the atoms held. Those are the states that were stable in r²SCAN or might become so, and the hybrid hasn't tested any other charge. The valence-band top is the perfect cell's highest level, moved by r²SCAN's step from its k-point to the true top, and the gap of 1.7 eV is HSE06's by our DFT code. These values leave out spin–orbit coupling, which narrows the ground state's gap by 0.02 eV.", "The study in r²SCAN has these doubts. No charge more negative than +1 was calculated. The defect may rearrange again to take more carriers, so which of those are stable isn't known. The hybrid ran only on its structures, so a level beside a charge of 0 isn't settled here either.", "As the Fermi level rises through the gap, the defect's charge seems to go from +3 to +1, then 0. (+3/+1) lies 0.18 eV above the valence-band top and 1.55 eV below the conduction-band bottom. It takes more than one electron at once, but there the charge +2 lies 0.04 eV higher, so near that a negative U isn't shown. (+1/0) is shallow: no supercell had that charge, and a hydrogen-like model with a calculated band mass of 1 free-electron masses binds it by roughly 0.044 eV. No negative state was found to be stable in the gap.", "Counting from the valence-band top, the study from r²SCAN's energies, in the same gap, has (+3/+1) at 0.47 eV; (+1/0) shallow, about 0.044 eV from the conduction-band bottom by a hydrogen-like model. Not all of that study's levels are settled.", "At a charge of +3, it has 3 S at 2.47 to 2.66 Å and 2 Ag at 2.83 to 2.92 Å, and one S atom has moved 1.6 Å off its site. At a charge of +1, it has 2 S at 2.49 to 2.71 Å, 2 Ni at 2.75 to 2.82 Å and 1 Sb at 2.84 Å, and one Sb atom has moved 1.5 Å away from it.", "This method can miss carriers that trap themselves on low-spin Co in its oxides, so it may miss one on Ni here, and a shallow level may in truth be deep. No run was made at a charge of 0, so a deeper state there isn't ruled out. No run was made at a negative charge, since the search stops where PBEsol shows no level of the defect's own for more electrons, so such a state isn't ruled out. That near the valence-band top, and at so high a charge, (+3/+1) may not lie in the gap at all, given the error of the correction for the cell's size. The search stops at a charge of +3, though the defect has more electrons to lose. So a level may be missing where the Fermi level is low."], "on_the_method": {"known_error": "This sort of defect wasn't checked systematically, but donors' levels deeper than 0.1 eV were 0.3 eV from measured ones on average, and anion vacancies' 0.5 eV."}}, "run_times": {"this_property": ["Our DFT code, r²SCAN single point (24 atoms, 24 k-points): 36 s on 4 vCPUs (Intel Xeon).", "Our DFT code, HSE06 single point with band energies (24 atoms, 30 k-points, bands at 7 k-points): 3.8 min on 32 vCPUs (AMD EPYC).", "Our DFT code, r²SCAN single point with band energies (24 atoms, 48 k-points, bands at 4 k-points): 69 s on 4 vCPUs (Intel Xeon).", "Our DFT code, r²SCAN DFPT Γ-point phonons, permittivity and Born charges with their ground state (24 atoms, 80 k-points, further k-points of its own for the field's response): 9.6 min on 16 vCPUs (Intel Xeon).", "pydefect, finite-size charge corrections, 19 runs: 2 to 3 s each on 4 vCPUs, summing to 40 s.", "Its runs, timed or not, include those on the perfect crystal, and the semilocal search for the defect's structures."]}}